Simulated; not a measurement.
{"formula": "MnGa2Br8", "space_group": "C2/m", "property": "band gap and magnetic moments under pressure", "method": {"name": "r²SCAN+U+rVV10 (U = 1.7 eV on Mn), from cells of slightly less and more volume with the shape and atoms relaxed, at 0 K", "program": "dft", "known_error": "In our tests of r²SCAN on nine mostly stiff crystals without moments, the gap's dE/d ln V was on average 1.0 eV from the measured one and its dE/dP 7 meV per GPa, though a soft crystal's error per GPa can be many times that, and those tests say nothing of a magnet's slopes."}, "notes": ["Its molecules, chains or layers are only weakly bound to one another, so the modulus, and any slope per GPa, is rough.", "The remaining notes are on the crystal's structure and ground state.", "In our tests on five chlorides and bromides, the gap in r²SCAN with a U was up to 1.5 eV too narrow.", "r²SCAN+U+rVV10 can choose the wrong magnetic order, or give one to a crystal that really has none."], "caution": "The crystal's structure or ground state is in some doubt; see the notes after the results.", "values": {"gap_slope_with_pressure_meV_per_GPa": -197, "gap_slope_with_log_volume_eV": 1.98, "least_direct_gap_slope_with_log_volume_eV": 1.98, "log_moment_slope_with_log_volume": 0.01, "hydrostatic_bulk_modulus_GPa": 10.1}, "structure": {"cell": {"a": 13.345, "b": 8.035, "c": 6.313, "beta": 92.99}, "sites": [["Mn", "2a", 0, 0, 0], ["Ga", "4i", 0.1782, 0, 0.6226], ["Br", "4i", 0.1747, 0, 0.2501], ["Br", "4i", 0.3428, 0, 0.7418], ["Br", "8j", 0.086, 0.2267, 0.7558]], "relaxed_in": "r²SCAN+U+rVV10 (U = 1.7 eV on Mn)", "starting_structure": "a calculated one from the Open Quantum Materials Database"}, "ground_state": {"method": "r²SCAN+U+rVV10", "program": "dft", "energy_above_hull_meV_per_atom": 0, "band_gap_eV": 3.22, "magnetic_order": "antiferromagnetic"}, "notes_on_the_results": {"notes": ["With 2% less and more volume (steps of 0.02 in ln V), and the shape and atoms relaxed, in the same magnetic order, the pressure changes by +0.22 and −0.18 GPa, which is a bulk modulus of 10.1 GPa. Each 1% of volume changes a by 0.07%, b by 0.79% and c by 0.13%, and the angles too.", "The r²SCAN+U+rVV10 gap changes by −42 meV when squeezed and by +38 meV when stretched, so dE/d ln V is 1.98 eV and dE/dP is −197.1 meV per GPa.", "The gap stays direct, so the least direct gap has nearly the same slope.", "The integral of the spin density's size, which is 0.46 μB per atom, changes by −0.02% when squeezed and by +0.02% when stretched, so d ln m/d ln V is 0.01.", "The remaining notes are on the crystal's structure and ground state.", "The crystal's relaxation moved far from the starting structure."]}, "run_times": {"this_property": ["r²SCAN+U+rVV10 relaxation in a fixed cell, 9 runs (22 atoms, 60 k-points, spin-polarised): from 16 s (1 step) to 76 s (5 steps) on 16 vCPUs (Intel Xeon), summing to 6.3 min.", "r²SCAN+U+rVV10 single point with band energies, 3 runs (22 atoms, 60 k-points, bands at 26 k-points, spin-polarised): 25 to 37 s each on 16 vCPUs (Intel Xeon), summing to 91 s.", "Together these used 2.1 vCPU-hours."]}}